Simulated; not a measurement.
{"formula": "Gd2Ge2O7", "space_group": "C2/m", "property": "surface energy and band edges", "of": {"face": "(0 1 0)", "termination": "Gd, with 2 O at 0.37 Å beneath it as cut"}, "method": {"name": "r²SCAN on a slab, with HSE06 for the band edges that are marked so", "program": "dft", "known_error": "Magnets with a gap are untested, and on ten faces of other crystals ionisation energies were on average 0.8 eV too low in r²SCAN and 0.4 eV off in HSE06, and up to 1.7 and 1.1 too low."}, "notes": ["The slab was started in the crystal's magnetic order, and no other was tried at the face.", "The band edges are the crystal's own, and leave out the face's states in the gap.", "The moments are sizes, for each element's outermost atoms, however deep those lie. Each is within a sphere whose radius is about 0.4 of its atom's shortest bond, so a change in that bond at the face changes the value by that alone.", "The cut breaks 11.6 Gd–O (2.28 Å) bonds per nm², for the two new faces together.", "The slab's atoms weren't shaken in DFT, so any distortion that orders the orbitals at the face may have been missed. In our tests with a U on six faces whose ions have a choice of orbitals, shaking lowered two surface energies, by 12 and 23%.", "The slab is bare and stoichiometric. A learned potential (PET-OMat, with Tb for Gd) chose its cut and starting positions, from which r²SCAN relaxed it, with its middle held. A reconstruction may have been missed.", "The remaining notes are on the crystal's structure and ground state.", "The gap in r²SCAN is typically 20 to 30% too narrow, by our tests.", "r²SCAN can choose the wrong magnetic order, or give one to a crystal that really has none."], "caution": "Some of these results are doubtful; see the notes after them.", "structure": {"cell": {"a": 7.114, "b": 9.245, "c": 4.968, "beta": 101.85}, "sites": [["Gd", "4g", 0, 0.3043, 0], ["Ge", "4i", 0.2268, 0, 0.4124], ["O", "2c", 0, 0, 0.5], ["O", "4i", 0.3937, 0, 0.7232], ["O", "8j", 0.2405, 0.1559, 0.2171]], "relaxed_in": "r²SCAN", "starting_structure": "a calculated one from the Alexandria database", "slab": {"atoms": 55, "thickness_A": 23.1, "surface_cell": {"a": 4.97, "b": 7.11, "gamma": 78.1}}}, "values": {"surface_energy_J_per_m2": 1.25, "ionisation_energy_eV": 5.66, "electron_affinity_eV": 1.09, "ionisation_energy_hse06_eV": 6.43, "electron_affinity_hse06_eV": 0.68, "gap_at_face_eV": 3.99, "filled_surface_states_above_valence_top_eV": 0.38, "empty_surface_states_below_conduction_bottom_eV": 0.2, "tensile_surface_stress_averaged_over_directions_N_per_m": 0.5, "outer_atoms_move_out_from_slab_middle_A": {"Gd": -0.25}, "moment_within_spheres_of_topmost_atoms_μB": {"Gd": 6.79}, "their_moment_within_spheres_in_the_crystal_μB": {"Gd": 6.86}}, "ground_state": {"method": "r²SCAN", "program": "dft", "energy_above_hull_meV_per_atom": 18, "magnetic_order": "antiferromagnetic"}, "notes_on_the_results": {"notes": ["The lowest of the face's empty states lies only 1.29 eV under the vacuum level, and so may reach well outside the face.", "The remaining notes are on the crystal's structure and ground state.", "The crystal lies 18 meV per atom above another structure of this formula, one from OQMD in space group P4_12_12.", "Another structure of this formula, a measured one (COD 1528084) in space group P1, lies 11 meV per atom below the crystal."]}, "run_times": {"this_property": ["The learned potential PET-OMat, first guess at the structure, which DFT may not use (11 atoms): 17 s on 4 vCPUs (Intel Xeon).", "The learned potential PET-OMat, screening and relaxations of candidate slabs, 3 runs (at most 96 atoms): from 88 s (1 face) to 8.6 min (14 faces) on 16 vCPUs, summing to 13 min.", "r²SCAN relaxation in a fixed cell, 8 runs (spin-polarised, cell with vacuum): from 41 s (22 atoms, 12 k-points, 6 steps) to 7.4 min (110 atoms, 12 k-points, 7 steps) on 16 vCPUs (Intel Xeon), summing to 23 min.", "r²SCAN single point, 14 runs (spin-polarised): from 14 s (11 atoms, 175 k-points) to 7.9 min (110 atoms, 16 k-points, cell with vacuum) on 16 vCPUs (Intel Xeon), summing to 26 min.", "r²SCAN single point, 4 runs (spin-polarised): from 12 s (11 atoms, 80 k-points) to 56 s (33 atoms, 6 k-points, cell with vacuum) on 4 vCPUs, summing to 2.0 min.", "r²SCAN single point with band energies, 4 runs (spin-polarised, cell with vacuum): from 96 s (33 atoms, 20 k-points, bands at 38 k-points) to 11 min (110 atoms, 16 k-points, bands at 14 k-points) on 16 vCPUs (Intel Xeon), summing to 20 min.", "r²SCAN single point with band energies, 2 runs (11 atoms, bands at 1 k-point, spin-polarised): 12 s (36 k-points) and 15 s (54 k-points) on 4 vCPUs (Intel Xeon).", "HSE06 single point with band energies (11 atoms, 36 k-points, bands at 2 k-points, spin-polarised): 33 s on 16 vCPUs (Intel Xeon).", "HSE06 single point, 4 runs (spin-polarised, cell with vacuum): from 53 s (22 atoms, 9 k-points) to 9.1 min (66 atoms, 6 k-points) on 16 vCPUs, summing to 14 min.", "Together these used 26 vCPU-hours.", "These runs were for 4 cuts of its faces together."]}}